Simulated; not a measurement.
{"material": "amorphous Ge₃₄Te₄₀Se₂₆", "family": "infrared chalcogenide glasses", "design": {"base": "Se", "second": "Ge", "second_percent": 34, "third": "Te", "third_percent": 40, "fourth": null, "fourth_percent": 0}, "nominal_atomic_percent": {"Ge": 34.0, "Se": 26.0, "Te": 40.0}, "method": "A learned potential (a NEP) cooled 6 melts of about 100 atoms (starting temperature 1200 K) at 0.7 K/ps, under 0.3 GPa, and another, PET-MAD, annealed them. r²SCAN+rVV10 then relaxed each glass's atoms and volume at 0 K. The melts were cooled under a load, which was chosen to bring six trial glasses near their measured densities. So fast a quench leaves more disorder than a real glass has, and the composition may really crystallise or unmix. VASP then calculated the cells in r²SCAN+rVV10 at one k-point, without spin. A cell counts as relaxed if no force is over 0.15 eV/Å. A learned potential proposes how the ions follow a strain or a field, and directions in which it slides are pinned. That can leave one cell's modulus a fifth too high. The moduli are Voigt's averages, an upper bound. Neighbours are counted within 0.4 Å of the sum of their covalent radii but not across four-membered rings, and their means are over the atoms. The mean bond length averages each kind of bond's median. The formation energy is from the elements' crystals and molecules, whose runs had their own cutoff and k-meshes, with no correction. The electrons' responses are plain r²SCAN's. The spectrum is of independent electrons on a finer mesh, with the empty bands raised by HSE06's shift. Tauc's line is fitted where α is 100,000 to 400,000 per cm. The index is at 1550 nm, from that spectrum alone. The index leaves out the defects' absorption, below the Tauc gap or under 0.25 eV in r²SCAN. A nearly gapless cell's index can be a fifth from the others'.", "check_against_measurements": {"summary": "Against measurements on chalcogenide films and glasses, this method's mean error, and its root-mean-square error in a change, were: density 3% low and 4% (32 cases, and 1 with no value); Young's modulus 14% low and 20% (32 cases); index 7% high and 11% (18 cases); dielectric constant κ 4% high and 24% (8 cases, and 2 with no value); Tauc gap 22% low and 29% (27 cases). Over amorphous materials of all sorts, they were 1% high and 2% for 50 bond lengths, and 1% high and 13% for 53 coordination numbers. Between like materials the Tauc gap did no better than predicting no change. There were too few cases to judge dielectric constant κ. No formation energy or thermal conductivity was compared.", "properties": {"density": {"bar": "met", "least_change_taken_as_resolved": "10%"}, "Young's modulus": {"bar": "missed, with an error in a change of 20%, against a bar of 13% and 44% for predicting no change", "least_change_taken_as_resolved": "22%"}, "refractive index": {"bar": "missed, with an error in a change of 11%, against a bar of 3.5% and 22% for predicting no change", "least_change_taken_as_resolved": "13%"}, "mean bond length": {"bar": "missed, with an error in a change of 2.7% among films, against a bar of 2% and 22% for predicting no change", "least_change_taken_as_resolved": "4%"}, "mean coordination number": {"bar": "missed, with an error in a change of 13% (15% among films), against a bar of 10% and 69% for predicting no change", "least_change_taken_as_resolved": "17%"}}, "failed": {"Tauc gap, between like materials": "an error in a change of 29%, against a bar of 9% and 24% for predicting no change"}}, "remarks": ["Tauc's line is fitted to the cells' mean r²SCAN spectrum of independent electrons, raised by that much, where α is 100,000 to 400,000 cm⁻¹."], "density_g_per_cm3": {"mean": 4.961, "standard_error": 0.023, "cells": 6}, "youngs_modulus_gpa": {"mean": 19.519, "standard_error": 0.622, "cells": 6}, "refractive_index": {"mean": 3.599, "standard_error": 0.075, "cells": 4}, "static_dielectric_constant": {"mean": 16.674, "standard_error": 0.993, "cells": 4}, "tauc_gap_ev": {"mean": 0.761, "standard_error": 0.052, "cells": 4}, "mean_coordination": {"mean": 2.707, "standard_error": 0.014, "cells": 6}, "mean_bond_length_angstrom": {"mean": 2.549, "standard_error": 0.007, "cells": 6}, "formation_energy_ev_per_atom": {"mean": -0.043, "standard_error": 0.003, "cells": 6}, "reuss_lower_bound_on_youngs_modulus_gpa": 17.282, "neighbours": {"Ge": {"Ge": {"number": 0.206, "median_distance_angstrom": 2.504}, "Se": {"number": 1.554, "median_distance_angstrom": 2.398}, "Te": {"number": 1.985, "median_distance_angstrom": 2.629}}, "Se": {"Ge": {"number": 2.032, "median_distance_angstrom": 2.398}, "Te": {"number": 0.058, "median_distance_angstrom": 2.64}}, "Te": {"Ge": {"number": 1.688, "median_distance_angstrom": 2.629}, "Se": {"number": 0.038, "median_distance_angstrom": 2.64}, "Te": {"number": 0.492, "median_distance_angstrom": 2.81}}}, "spectrum": {"note": "Near and below the gap it includes the defect states that so fast a quench leaves.", "photon_energy_ev": [0.3, 0.8, 1.3, 1.8, 2.3, 2.8, 3.3, 3.8], "epsilon_2": [0.0, 0.912, 3.903, 7.22, 8.997, 9.52, 9.747, 10.019]}, "notes_on_the_results": {"remarks": ["HSE06's highest filled and lowest empty levels at Γ, which may be a defect's, lie 0.92, 0.78, 0.69, 0.95 eV apart in the cells. It puts the six levels on each side of the gap 0.39 eV further apart, on average, than r²SCAN does.", "The cells' own indices are 3.590, 3.549, 3.799, 3.452, and those cells' mean density is 4.975 g/cm³.", "These cells' mean spectrum absorbs at the index's wavelength (α is about 10,000 cm⁻¹), so that figure is the real part."]}, "run_times": ["melt and quench on a learned NEP in LAMMPS, and an anneal on PET-MAD-S 1.6, 6 runs (100 atoms): 682 to 1,798 s each on 4 vCPUs (AMD EPYC, Intel Xeon).", "r²SCAN+rVV10 relaxation in VASP, 6 runs (100 atoms): 418 to 1,902 s each on 16 vCPUs (AMD EPYC, Intel Xeon).", "r²SCAN response to a field in VASP, 4 runs (100 atoms): 1,460 to 2,860 s each on 16 vCPUs (AMD EPYC, Intel Xeon).", "r²SCAN+rVV10 force constants in VASP, 4 runs (100 atoms): 456 to 857 s each on 16 vCPUs (AMD EPYC).", "r²SCAN+rVV10 elastic constants in VASP, 6 runs (100 atoms): 778 to 1,142 s each on 16 vCPUs (AMD EPYC, Intel Xeon).", "HSE06 levels in VASP, 4 runs (100 atoms): 189 to 277 s each on 16 vCPUs (AMD EPYC, Intel Xeon).", "r²SCAN optical spectrum in VASP, 4 runs (100 atoms): 441 to 897 s each on 16 vCPUs (AMD EPYC, Intel Xeon)."]}